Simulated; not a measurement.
{"formula": "La2Ta3O8S2", "space_group": "Pnnm", "property": "electric field gradients and quadrupole couplings", "method": {"name": "r²SCAN", "program": "dft", "known_error": "In our tests on 74 crystals, 83 quadrupole couplings of various elements lay typically 10% from the measured ones, and within 25% four times in five, though small ones can be far off."}, "notes": ["The gradients are for atoms at rest. Vzz is the tensor's principal value of largest size. A coupling is the size of eQVzz/h, for the isotope's tabulated quadrupole moment Q (Stone, IAEA, INDC(NDS)-0833, 2021). A site's number counts its element's sites in the structure's order.", "Spin–orbit coupling is left out, which can move the gradients at and beside Ta. In our tests it moved some heavy elements' by next to nothing, and Bi's in Bi₂Se₃ by over half.", "The remaining notes are on the crystal's structure and ground state.", "The gap in r²SCAN is typically 20 to 30% too narrow, by our tests."], "caution": "Some of these results are doubtful; see the notes after them.", "values": {"sites": {"La1": {"Vzz_1e21_V_per_m2": -11.9, "asymmetry": 0.76, "Vzz_axis": "along c", "isotope": "139La", "quadrupole_coupling_size_MHz": 59.4, "highest_NQR_line_MHz": 12.0}, "La2": {"Vzz_1e21_V_per_m2": 8.57, "asymmetry": 0.72, "Vzz_axis": "at 77° to its shortest bond (to O)", "isotope": "139La", "quadrupole_coupling_size_MHz": 42.7, "highest_NQR_line_MHz": 8.65}, "Ta1": {"Vzz_1e21_V_per_m2": -26.2, "asymmetry": 0.05, "isotope": "181Ta", "quadrupole_coupling_size_MHz": 2008, "highest_NQR_line_MHz": 430}, "Ta2": {"Vzz_1e21_V_per_m2": 15.6, "asymmetry": 0.81, "isotope": "181Ta", "quadrupole_coupling_size_MHz": 1195, "highest_NQR_line_MHz": 238}, "O1": {"Vzz_1e21_V_per_m2": -2.61, "asymmetry": 0.87, "isotope": "17O", "quadrupole_coupling_size_MHz": 1.61, "highest_NQR_line_MHz": 0.436}, "O2": {"Vzz_1e21_V_per_m2": 2.59, "asymmetry": 0.87, "isotope": "17O", "quadrupole_coupling_size_MHz": 1.61, "highest_NQR_line_MHz": 0.434}, "O3": {"Vzz_1e21_V_per_m2": -0.88, "asymmetry": 0.75, "isotope": "17O", "quadrupole_coupling_size_MHz": 0.542, "highest_NQR_line_MHz": 0.15}, "O4": {"Vzz_1e21_V_per_m2": 2.02, "asymmetry": 0.32, "isotope": "17O", "quadrupole_coupling_size_MHz": 1.25, "highest_NQR_line_MHz": 0.367}, "O5": {"Vzz_1e21_V_per_m2": 0.84, "asymmetry": 0.62, "isotope": "17O", "quadrupole_coupling_size_MHz": 0.523, "highest_NQR_line_MHz": 0.147}, "S1": {"Vzz_1e21_V_per_m2": 4.48, "asymmetry": 0.85, "isotope": "33S", "quadrupole_coupling_size_MHz": 7.52, "highest_NQR_line_MHz": 4.19}, "S2": {"Vzz_1e21_V_per_m2": 2.31, "asymmetry": 0.6, "isotope": "33S", "quadrupole_coupling_size_MHz": 3.88, "highest_NQR_line_MHz": 2.05}}}, "structure": {"cell": {"a": 9.893, "b": 11.83, "c": 7.657}, "sites": [["La", "4g", 0.2055, 0.3353, 0], ["La", "4g", 0.2713, 0.8449, 0], ["Ta", "4e", 0, 0, 0.287], ["Ta", "8h", 0.1365, 0.5809, 0.2502], ["O", "4g", 0.1332, 0.554, 0], ["O", "4g", 0.3493, 0.0498, 0], ["O", "8h", 0.0558, 0.3976, 0.2559], ["O", "8h", 0.1969, 0.9756, 0.2656], ["O", "8h", 0.2129, 0.7226, 0.25], ["S", "4g", 0.0195, 0.1327, 0], ["S", "4g", 0.4822, 0.6536, 0]], "relaxed_in": "r²SCAN", "starting_structure": "a calculated one from the Materials Project"}, "ground_state": {"method": "r²SCAN", "program": "dft", "energy_above_hull_meV_per_atom": 0, "magnetic_order": "none"}, "notes_on_the_results": {"notes": ["Where the asymmetry is near 1, Vzz's sign and axis say little."]}, "run_times": {"this_property": ["r²SCAN single point with electric field gradients (60 atoms, 54 k-points): 48 s on 16 vCPUs (AMD EPYC)."]}}